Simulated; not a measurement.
{"formula": "Sc3Pd12Bi", "space_group": "P4/mmm", "property": "electric field gradients and quadrupole couplings", "method": {"name": "r²SCAN", "program": "our DFT code", "known_error": "In our tests on 74 crystals, 83 quadrupole couplings of various elements lay typically 10% from the measured ones, and within 25% four times in five, though small ones can be far off."}, "notes": ["The gradients are for atoms at rest. Vzz is the tensor's principal value of largest size. A coupling is the size of eQVzz/h, for the isotope's tabulated quadrupole moment Q (Stone, IAEA, INDC(NDS)-0833, 2021, and for Bi arXiv:2503.19488). A site's number counts its element's sites in the structure's order. The gradients are calculated with harder PAW data than usual, which can change the gradients at elements other than Bi by about a tenth.", "Spin–orbit coupling is left out, which can move the gradients at and beside Bi. In our tests it moved some heavy elements' by next to nothing, and Bi's in Bi₂Se₃ by over half."], "caution": "Some of these results are doubtful; see the notes after them.", "structure": {"cell": {"a": 4.006, "c": 16.006}, "sites": [["Sc", "1a", 0, 0, 0], ["Sc", "2g", 0, 0, 0.2431], ["Pd", "1c", 0.5, 0.5, 0], ["Pd", "1d", 0.5, 0.5, 0.5], ["Pd", "2h", 0.5, 0.5, 0.2479], ["Pd", "4i", 0, 0.5, 0.1232], ["Pd", "4i", 0, 0.5, 0.3691], ["Bi", "1b", 0, 0, 0.5]], "relaxed_in": "r²SCAN", "starting_structure": "a calculated one from the Alexandria database"}, "values": {"sites": {"Sc1": {"Vzz_1e21_V_per_m2": 0.21, "asymmetry": 0.0, "isotope": "45Sc", "quadrupole_coupling_size_MHz": 1.13, "highest_NQR_line_MHz": 0.242}, "Sc2": {"Vzz_1e21_V_per_m2": 0.15, "asymmetry": 0.0, "isotope": "45Sc", "quadrupole_coupling_size_MHz": 0.823, "highest_NQR_line_MHz": 0.176}, "Pd1": {"Vzz_1e21_V_per_m2": -7.85, "asymmetry": 0.0, "isotope": "105Pd", "quadrupole_coupling_size_MHz": 125, "highest_NQR_line_MHz": 37.6}, "Pd2": {"Vzz_1e21_V_per_m2": -9.01, "asymmetry": 0.0, "isotope": "105Pd", "quadrupole_coupling_size_MHz": 144, "highest_NQR_line_MHz": 43.1}, "Pd3": {"Vzz_1e21_V_per_m2": -8.11, "asymmetry": 0.0, "isotope": "105Pd", "quadrupole_coupling_size_MHz": 129, "highest_NQR_line_MHz": 38.8}, "Pd4": {"Vzz_1e21_V_per_m2": -8.97, "asymmetry": 0.14, "isotope": "105Pd", "quadrupole_coupling_size_MHz": 143, "highest_NQR_line_MHz": 42.8}, "Pd5": {"Vzz_1e21_V_per_m2": -8.92, "asymmetry": 0.03, "isotope": "105Pd", "quadrupole_coupling_size_MHz": 142, "highest_NQR_line_MHz": 42.7}, "Bi": {"Vzz_1e21_V_per_m2": 9.48, "asymmetry": 0.0, "Vzz_axis": "along c", "isotope": "209Bi", "quadrupole_coupling_size_MHz": 96.7, "highest_NQR_line_MHz": 16.1}}}, "ground_state": {"method": "r²SCAN", "program": "our DFT code", "energy_above_hull_meV_per_atom": 1, "magnetic_order": "none"}, "notes_on_the_results": {"notes": ["By Löwdin's projections, Bi's p orbital along the axis of Vzz holds 0.99 electrons, and the two across it 1.01 each on average. These counts move charge from anions to cations, so they compare only between sites with like neighbours, and to about 0.03 electron. In our tests an imbalance of under 0.2 electron followed the gradient poorly.", "The gradient at Pd1, Pd2, Pd3, Pd4 and Pd5 is what is left of large parts that cancel. In our repeats of gradients over 0.3 × 10²¹ V/m² that passed our other checks, our DFT code's and VASP's sizes differed by over a quarter at 3 of 36 sites of Pd and 12 of 55 of Pt.", "At Sc1, Sc2, Pd1, Pd2, Pd3, Pd4 and Pd5, a coarser mesh of k-points may change the gradient by up to a quarter, or by 0.04 × 10²¹ V/m² where it is small."]}, "run_times": {"this_property": ["Our DFT code, r²SCAN single point with electric field gradients (16 atoms, 726 k-points, 800 eV cutoff): 52 s on 16 vCPUs (AMD EPYC).", "Our DFT code, r²SCAN single point with electric field gradients (16 atoms, 324 k-points, 800 eV cutoff): 95 s on 4 vCPUs (AMD EPYC).", "Our DFT code, r²SCAN single point (16 atoms, 864 k-points): 40 s on 16 vCPUs (AMD EPYC).", "Together these used 31 vCPU-minutes."]}}